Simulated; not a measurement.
{"title": "HF breaking the Si–O back bond of (*O)₂SiF₂, with a second HF as the proton's relay, on α-cristobalite SiO₂(101) with 4.9 F per nm² (after 1 HF)", "sort": "cleavage of a back bond", "process": "chemical etching, by neutral molecules or atoms in a vacuum, with no ions, light or solvent", "equation": "(*O)₂SiF₂ + HF(g) + HF(g) → (*O)SiF₃ + *OH + HF(g)", "notation": "A star marks an atom that is bound to the rest of the solid, a dot a dangling bond, and (g) one molecule or atom in the gas.", "surface": "α-cristobalite SiO₂(101) with 4.9 F per nm². The surface had already been through (*O)₃SiF + HF(g) → (*O)₂SiF₂ + *OH. Each earlier step gave the lowest such product that a search found, whatever its barrier.", "molecules": ["HF, hydrogen fluoride"], "series": [{"series": "A molecule breaks one of a surface atom's bonds (the etchant: HF; the surface: α-cristobalite SiO₂(101) with 4.9 F per nm²; the site: 1; the bond: to *O (a back bond); the atom's end groups: F₂; the atom's bonds to the solid: 2; the earlier steps: 1 × HF)", "what_changes": "the proton's relay", "here": "HF"}, {"series": "A molecule breaks one of a surface atom's bonds (the etchant: HF; the proton's relay: HF; the atom's end groups: F₂; the atom's bonds to the solid: 2; the earlier steps: 1 × HF; the kind of bond: one to the solid)", "what_changes": "the surface and its site, and where an atom has unlike bonds the one that breaks", "here": "α-cristobalite SiO₂(101) with 4.9 F per nm²; site 1; (*O)₂SiF₂; bond to *O (a back bond)"}, {"series": "A molecule breaks one of a surface atom's bonds (the etchant: HF; the proton's relay: HF; the surface: α-cristobalite SiO₂(101) with 4.9 F per nm²; the site: 1; the atom's end groups at first: F; the kind of bond: one to the solid; the earlier steps' gas: HF)", "what_changes": "the number of earlier steps on that atom", "here": "1, (*O)₂SiF₂, bond to *O (a back bond)"}], "method": {"slab": "The slab was cut from the bulk crystal, with two sheets of tetrahedra. Its lowest layers are held at the bulk's places, and their cut bonds are capped with H. Its top was annealed with the learned potential PET-MAD-S 1.6, and r²SCAN+rVV10 then chose among several forms. For this record DFT relaxed all but the 40 held atoms of the slab's 106 (Si₃₂H₉O₅₆F₉), in a periodic cell of 12.86 by 12.86 Å at 99° (1.63 nm²) that is 25 Å high. The cell's sides and the held atoms' places were set beforehand, with our DFT code, another plane-wave PAW code.", "dft": "Plane-wave PAW DFT in VASP 6.6.1, with a cutoff of 500 eV, the Γ point alone, Gaussian smearing of 0.01 eV and a dipole correction. Each gas is one molecule in a box, at the same cutoff. The PAW datasets are VASP's F_GW_new, H_GW, O_GW_new and Si, whose projectors are applied in real space on slabs. Structures were converged on r²SCAN+rVV10's own forces, to 0.03 eV/Å unless a doubt says otherwise, by our optimiser, in which a learned potential only chooses the next point. Each energy is then a single point from a fresh start, with its total moment held at a whole number. Where a closed shell on a slab had orbitals that polarise easily, or a narrow gap, a start with opposed moments was tried too, and a triplet if that won, if the gap was narrow or, in r²SCAN+rVV10, if one atom had filled and empty levels close together. A molecule with a small gap was tried at other total moments. Other methods began from r²SCAN+rVV10's moments, and on a slab kept an open shell's total. The lowest state is given, and that search can miss a lower one. The values in HSE06-D3(BJ), rev-vdW-DF2 and RPBE are such single points on r²SCAN+rVV10's structures, and not those methods' own minima or saddles. RPBE has no dispersion term, so can put a state that dispersion binds, as it does a large adsorbed molecule, far too high. Short launches in RPBE start each run, seed its spins, and print the charges of r²SCAN+rVV10's orbitals, which they then hold still. Their energies and forces, of which VASP can warn, aren't used. HSE06's exact exchange is on VASP's coarser grid (PRECFOCK = Fast), which by an estimate puts about 1% of such cases off by 0.02 to 0.05 eV, or over 10% of a small value.", "search": "Paths were searched with the potential PET-MAD (PET-MAD-S 1.6, learned from r²SCAN without spin), with D3(BJ) added. From 2 choices of reacting atoms it relaxed 179 poses with the bonds half made, tried to climb from 26 of them to saddles, and drove the bonds from 16 other starts, and found 41 paths, repeats included. 5 of the lowest paths were then tried in DFT. The record gives one that runs downhill from the gas if there is one, and otherwise the lowest, preferring those without side reactions. Each saddle has a negative curvature in DFT, and was followed down on both sides. A lower path, or another reaction altogether, may exist. Any barrier between the gas and the path's start wasn't searched for in DFT. Beside those counts, a second search from 40 new starts, with another learned potential, offered DFT two further paths. The path that is given came from it. The lowest product was also sought by a second search, from new starts. Adsorbed forms were then sought again, by 236 relaxations on PET-MAD, this time also keeping those in which a proton passes to a base. DFT relaxed none of the new forms.", "clusters": "A value “on a cluster” is the slab's in HSE06-D3(BJ), plus the named method's less HSE06-D3(BJ)'s on H10F4O3Si3, which is cut from each structure around the reacting atoms, with H on its 7 cut bonds. A gas is its own cluster. Those runs are PySCF's, all-electron and scalar-relativistic (X2C), with density fitting and no counterpoise correction. The functionals are in x2c-TZVPPall with added diffuse functions, and the VV10 and rVV10 terms are evaluated on densities that were converged without them. CCSD(T) is on restricted Hartree–Fock orbitals in x2c-TZVPPall, with a frozen core, and without the empty natural orbitals that MP2 and HSE06 hardly fill. MP2 adds those orbitals and the step to x2c-QZVPPall with diffuse functions, without extrapolating. Whatever the cluster leaves out, such as most of a molecule's binding by dispersion, stays the hybrid's. As a test of the cut, the change from r²SCAN+rVV10 to HSE06-D3(BJ) in the barrier differs by 0.05 eV between cluster and slab, or 6% of that value. In six steps of deposition, ωB97M-V's values on a cluster lay a mean 0.07 eV (6%) from its values on the whole slab in our DFT code, mostly binding more, and 0.19 eV (25%) for one adsorption.", "zero_point_terms": "They are harmonic, from the vibrations of 10 atoms at and around the reacting bonds, with all the others held. DFT's are from central differences of 0.03 Å, which soften the turning of an X–H, so that a free H₂'s or HF's reads up to about 200i cm⁻¹. "}, "known_errors": ["Where 17 saddles from the same search were set against experiments, mostly for small molecules on silicon and metals, r²SCAN+rVV10's energy from the gas was off by 0.38 eV on average (70% of their mean size), and too low in 16. Against seven measured activation energies of eliminations from silanes, halodisilanes and germanes in the gas, r²SCAN+rVV10 with zero-point terms was off by 0.18 eV on average (8%), and missed our mark on the changes between like reactions (0.28 eV off, or about 100% of their mean size). On those molecules ωB97M-V (7%) and CCSD(T) (5%) met our marks. The highest step of one atom's removal didn't predict the measured activation energies of eight whole etches of Si and SiO₂, and missed our mark. Three of those, all by halogens or their atoms, had a stage for which no path to a stable product was found, and the other five were off by 0.8 eV on average (about 80%). These checks, and any counts of repeated searches, are from calculations in our DFT code, another code. The quickest 26 of 28 steps that were searched afresh in both codes had the same sort of outcome, though in one a search found only a part of the path. Their r²SCAN+rVV10 barriers and other energies differed by a mean 0.018 eV (under 2%), and by at most 0.05 eV but for two reaction energies (0.13 and 0.28 eV), whose searches probably found different products. The other 2 weren't compared.", "In a random 44 steps with a whole barrier, a harder search from another seed moved that by a mean 0.04 eV (3%), and lowered no highest saddle by over 0.05 eV, but in two it found only a barrier 0.3 or 0.5 eV (5 or 48%) higher. Of eight with a partial or stray path, it lowered one by 1.05 eV (75% of those barriers' mean). Of 11 with no barrier, it gave a saddle in one. ", "Energies are electronic ones, extrapolated to no smearing, with no zero-point, thermal or entropy terms and no spin–orbit coupling. They hold for this slab and coverage, and the slab's size wasn't varied for this case.", "A lower adsorbed form may still lie nearby. ", "A surface that earlier steps prepared may not be in its lowest form. "], "reacting_bonds": {"mechanism_searched": "The reacting Si atom gains F, and the O atom from which it parts gains H. The proton goes by way of a second HF, which takes it and gives up one of its own.", "site_and_mechanism": "by a relay", "bonds_to_form": ["Si81–F107", "F109–H108", "O85–H110"], "bonds_to_break": ["F107–H108", "F109–H110", "Si81–O85"]}, "outcome": "One saddle was found on the path.", "values": [{"quantity": "barrier", "definition": "The energy of the saddle less that of the adsorbed complex. The path itself starts 0.11 eV above the latter, and no barrier between those two was calculated.", "eV": {"r²SCAN+rVV10": 0.8, "CCSD(T) on a cluster": 1.12, "HSE06-D3(BJ)": 1.0, "rev-vdW-DF2": 0.82, "RPBE": 1.33, "ωB97M-V on a cluster": 0.96}, "agreement": "The slab's 3 methods with dispersion span 0.20 eV, or 25% of r²SCAN+rVV10's value.", "zero_point_term_to_add_eV": {"r²SCAN+rVV10": -0.06}}, {"quantity": "saddle's energy from the gas", "definition": "The energy of the saddle less that of the reactants apart. It's negative where the saddle lies below the gas's level.", "eV": {"r²SCAN+rVV10": 0.09, "CCSD(T) on a cluster": 0.62, "HSE06-D3(BJ)": 0.44, "rev-vdW-DF2": 0.22, "RPBE": 1.2, "ωB97M-V on a cluster": 0.41}, "agreement": "The slab's 3 methods with dispersion agree on the sign, and span 0.35 eV. RPBE, without dispersion, has the same sign as r²SCAN+rVV10.", "zero_point_term_to_add_eV": {"r²SCAN+rVV10": 0.08}}, {"quantity": "reverse barrier", "definition": "The energy of the saddle less that of the path's end.", "eV": {"r²SCAN+rVV10": 0.67, "CCSD(T) on a cluster": 0.96, "HSE06-D3(BJ)": 0.79, "rev-vdW-DF2": 0.65, "RPBE": 1.07, "ωB97M-V on a cluster": 0.81}, "agreement": "The slab's 3 methods with dispersion span 0.14 eV, or 21% of r²SCAN+rVV10's value.", "zero_point_term_to_add_eV": {"r²SCAN+rVV10": -0.08}}, {"quantity": "adsorption energy", "definition": "The energy of the adsorbed complex less that of the reactants apart. It's negative where the gas binds, before it reacts. Only places near the reacting sites were searched.", "eV": {"r²SCAN+rVV10": -0.71, "CCSD(T) on a cluster": -0.5, "HSE06-D3(BJ)": -0.56, "rev-vdW-DF2": -0.59, "RPBE": -0.13, "ωB97M-V on a cluster": -0.55}, "agreement": "The slab's 3 methods with dispersion agree on the sign, and span 0.15 eV, or 21% of r²SCAN+rVV10's value. RPBE, without dispersion, has the same sign as r²SCAN+rVV10.", "zero_point_term_to_add_eV": {"r²SCAN+rVV10": 0.14}}, {"quantity": "reaction energy", "definition": "The energy of the products apart less that of the reactants apart. It's negative where the step releases energy. The surface after was relaxed from this path's end, and may not be in its lowest form.", "eV": {"r²SCAN+rVV10": -0.28, "CCSD(T) on a cluster": -0.13, "HSE06-D3(BJ)": -0.13, "rev-vdW-DF2": -0.18, "RPBE": 0.14, "ωB97M-V on a cluster": -0.16}, "agreement": "The slab's 3 methods with dispersion agree on the sign, and span 0.15 eV, or 54% of r²SCAN+rVV10's value. RPBE, without dispersion, has the opposite sign to r²SCAN+rVV10.", "zero_point_term_to_add_eV": {"r²SCAN+rVV10": 0.1}}, {"quantity": "reaction energy to the lowest product found", "definition": "The same equation's energy, to the lowest product of a separate search over sites and conformers, which a learned potential proposed and DFT relaxed. No path to that product was calculated. This case's series take this value. Its route or site: by a relay. In it O78 is bonded to H110 and Si54; Si81 is bonded to F107, F101, F105 and O85; F107 is bonded to Si81; H110 is bonded to O78.", "eV": {"r²SCAN+rVV10": -0.52, "HSE06-D3(BJ)": -0.4, "rev-vdW-DF2": -0.46, "RPBE": -0.29}, "agreement": "The slab's 3 methods with dispersion agree on the sign, and span 0.12 eV, or 23% of r²SCAN+rVV10's value. RPBE, without dispersion, has the same sign as r²SCAN+rVV10."}, {"quantity": "reaction energy before anything leaves", "definition": "The energy of the path's end less that of the reactants apart.", "eV": {"r²SCAN+rVV10": -0.57, "CCSD(T) on a cluster": -0.34, "HSE06-D3(BJ)": -0.35, "rev-vdW-DF2": -0.42, "RPBE": 0.13, "ωB97M-V on a cluster": -0.4}, "agreement": "The slab's 3 methods with dispersion agree on the sign, and span 0.22 eV, or 39% of r²SCAN+rVV10's value. RPBE, without dispersion, has the opposite sign to r²SCAN+rVV10.", "zero_point_term_to_add_eV": {"r²SCAN+rVV10": 0.16}}, {"quantity": "desorption energy of what leaves", "definition": "The energy of the products apart less that of the path's end. It includes the surface's relaxation afterwards, and no barrier to it was searched for. In r²SCAN+rVV10 its surface after the step lies 0.24 eV above the lowest product found, so a better way to the gas may need up to that much less.", "eV": {"r²SCAN+rVV10": 0.29, "CCSD(T) on a cluster": 0.21, "HSE06-D3(BJ)": 0.22, "rev-vdW-DF2": 0.24, "RPBE": 0.02, "ωB97M-V on a cluster": 0.23}, "agreement": "The slab's 3 methods with dispersion agree on the sign, and span 0.07 eV, or 24% of r²SCAN+rVV10's value.", "zero_point_term_to_add_eV": {"r²SCAN+rVV10": -0.06}}], "rate_constants": {"about": "log₁₀ of rates in s⁻¹ over one saddle at one site, by harmonic transition-state theory. Each takes its method's energies, and r²SCAN+rVV10's quantum vibrations of the atoms that the zero-point terms cover, with those under 50 cm⁻¹ raised to that. The spread is that of the methods with dispersion. It isn't the whole error, since tunnelling, other paths, anharmonic motion and the other atoms' entropy are left out. None is given where a barrier is too low for the theory, or from a molecule that the method binds by under 3kT. They haven't been checked against measurements, and aren't rates of growth or etching.", "tables": [{"of": "From the adsorbed complex over the saddle. The molecule can desorb instead, so this doesn't rank gases by how readily they react.", "rates": [{"celsius": 25, "log10_per_second": {"r²SCAN+rVV10": -1.7, "CCSD(T) on a cluster": -7.1, "HSE06-D3(BJ)": -5.0, "rev-vdW-DF2": -1.9, "RPBE": null, "ωB97M-V on a cluster": -4.4}, "spread_in_decades": 5.4}, {"celsius": 250, "log10_per_second": {"r²SCAN+rVV10": 3.2, "CCSD(T) on a cluster": 0.2, "HSE06-D3(BJ)": 1.4, "rev-vdW-DF2": 3.1, "RPBE": null, "ωB97M-V on a cluster": 1.7}, "spread_in_decades": 3.0}, {"celsius": 600, "log10_per_second": {"r²SCAN+rVV10": 5.8, "CCSD(T) on a cluster": 3.9, "HSE06-D3(BJ)": 4.7, "rev-vdW-DF2": 5.7, "RPBE": null, "ωB97M-V on a cluster": 4.9}, "spread_in_decades": 1.9}]}, {"of": "Backwards from the path's end over the saddle. The molecule can desorb instead, so this doesn't rank gases by how readily they react.", "rates": [{"celsius": 25, "log10_per_second": {"r²SCAN+rVV10": 1.2, "CCSD(T) on a cluster": -3.7, "HSE06-D3(BJ)": -0.9, "rev-vdW-DF2": 1.6, "RPBE": null, "ωB97M-V on a cluster": -1.2}, "spread_in_decades": 5.3}, {"celsius": 250, "log10_per_second": {"r²SCAN+rVV10": 5.1, "CCSD(T) on a cluster": 2.3, "HSE06-D3(BJ)": 3.9, "rev-vdW-DF2": 5.3, "RPBE": null, "ωB97M-V on a cluster": 3.7}, "spread_in_decades": 3.0}, {"celsius": 600, "log10_per_second": {"r²SCAN+rVV10": 7.1, "CCSD(T) on a cluster": null, "HSE06-D3(BJ)": null, "rev-vdW-DF2": null, "RPBE": null, "ωB97M-V on a cluster": null}}]}]}, "states": {"about": "All of these are r²SCAN+rVV10's, unless a key names another method. An atom's number is its place in the cell, and a bonded neighbour is any atom within about 1.3 times the sum of the covalent radii, which at a saddle can be a mere contact. Energies count from the surface before the step, with any arriving gas far away. An imaginary wavenumber is from DFT's curvature along a direction that the optimiser's model gave, so its size is roughly a lower limit. Stiff vibrations are the harmonic ones above 1300 cm⁻¹, of the atoms around the reacting bonds alone. A slab's gap and edges are those of the whole thin slab at its k-points, surface states and underside included, so they aren't the material's own. Where a molecule has no bound empty level, its LUMO is a state of its box. The dipole is the whole cell's, and is positive where its positive end is on top. Bader's charges are from VASP's smooth valence density, in basins that critic2 found, and in tests lay up to 0.23 e from those of our DFT code (about 6% of Si's, and 10% of H's). ", "in_order": [{"state": "the surface before the step", "is": "a minimum", "lengths_Å": {"Si81–O85": 1.6}, "bonded_neighbours_Å": {"Si81": "F101 1.57, F105 1.58, O78 1.59, O85 1.60", "O85": "Si81 1.60, Si61 1.61"}, "bader_charges_e": {"Si81": 3.28, "O85": -1.62}, "gap_eV": {"r²SCAN+rVV10": 6.99, "HSE06-D3(BJ)": 8.18}, "band_edges_from_the_vacuum_eV": {"r²SCAN+rVV10": {"highest_filled": -9.26, "lowest_empty": -2.27}, "HSE06-D3(BJ)": {"highest_filled": -10.2, "lowest_empty": -2.02}}, "dipole_e_Å": -0.99, "angles_deg": {"Si81–O85–Si61": 148}}, {"state": "the first arriving gas", "is": "a molecule of HF", "lengths_Å": {"F107–H108": 0.92}, "stiff_vibrations_per_cm": [4055], "bonded_neighbours_Å": {"F107": "H108 0.92", "H108": "F107 0.92"}, "bader_charges_e": {"F107": -0.77, "H108": 0.77}, "homo_lumo_gap_eV": {"r²SCAN+rVV10": 9.72, "HSE06-D3(BJ)": 10.73}}, {"state": "the second arriving gas", "is": "a molecule of HF", "lengths_Å": {"F109–H110": 0.92}, "stiff_vibrations_per_cm": [4055], "bonded_neighbours_Å": {"F109": "H110 0.92", "H110": "F109 0.92"}, "bader_charges_e": {"F109": -0.77, "H110": 0.77}, "homo_lumo_gap_eV": {"r²SCAN+rVV10": 9.72, "HSE06-D3(BJ)": 10.73}}, {"state": "the adsorbed complex", "is": "a minimum off the path, the lowest that was found with the gas whole, which may lie at another site", "energy_eV": -0.71, "lengths_Å": {"F109–H108": 1.64, "F107–H108": 0.94, "F109–H110": 0.94, "H110–F105": 1.7, "F109–F105": 2.62}, "stiff_vibrations_per_cm": [3616, 3758], "bonded_neighbours_Å": {"F105": "Si81 1.59", "F107": "H108 0.94", "H108": "F107 0.94", "F109": "H110 0.94", "H110": "F109 0.94"}, "bader_charges_e": {"F105": -0.83, "F107": -0.82, "H108": 0.8, "F109": -0.82, "H110": 0.82, "sum over the atoms from the gas": -0.01}, "gap_eV": {"r²SCAN+rVV10": 6.98, "HSE06-D3(BJ)": 8.17}, "dipole_e_Å": -1.13}, {"state": "the path's start", "is": "a minimum", "energy_eV": -0.6, "lengths_Å": {"Si81–F107": 3.05, "F109–H108": 1.77, "O85–H110": 1.97, "F107–H108": 0.93, "F109–H110": 0.94, "Si81–O85": 1.62}}, {"state": "the saddle", "is": "a saddle", "energy_eV": 0.09, "lengths_Å": {"Si81–F107": 1.88, "F109–H108": 1.22, "O85–H110": 1.26, "F107–H108": 1.08, "F109–H110": 1.1, "Si81–O85": 1.78}, "angles_deg": {"H108–F107–Si81": 116, "O85–Si81–F107": 83, "F107–H108–F109": 158, "H110–F109–H108": 82, "F109–H110–O85": 165, "Si81–O85–H110": 112}, "imaginary_wavenumber_per_cm": 481, "stiff_vibrations_per_cm": [1338, 1798, 2147], "bonded_neighbours_Å": {"Si81": "F101 1.59, F105 1.62, F107 1.88, O78 1.67, O85 1.78, O57 2.20", "O85": "Si61 1.64, Si81 1.78", "F107": "H108 1.08, Si81 1.88", "H108": "F107 1.08, F109 1.22", "F109": "H110 1.10, H108 1.22", "H110": "F109 1.10"}, "bader_charges_e": {"Si81": 3.29, "O85": -1.55, "F107": -0.81, "H108": 0.76, "F109": -0.74, "H110": 0.7}, "gap_eV": {"r²SCAN+rVV10": 6.78, "HSE06-D3(BJ)": 8.01}, "dipole_e_Å": -1.25, "other_bonds_since_the_reactants": "O57–Si81 formed"}, {"state": "the path's end", "is": "a minimum", "energy_eV": -0.57, "lengths_Å": {"Si81–F107": 1.58, "F109–H108": 0.93, "O85–H110": 0.97, "F107–H108": 1.96, "F109–H110": 1.77, "Si81–O85": 2.73}, "stiff_vibrations_per_cm": [3592, 3889], "bonded_neighbours_Å": {"Si81": "F101 1.57, F105 1.57, F107 1.58, O78 1.60", "O85": "H110 0.97, Si61 1.61", "F107": "Si81 1.58", "H108": "F109 0.93", "F109": "H108 0.93", "H110": "O85 0.97"}, "bader_charges_e": {"Si81": 3.28, "O85": -1.46, "F107": -0.84, "H108": 0.84, "F109": -0.83, "H110": 0.68}, "gap_eV": {"r²SCAN+rVV10": 6.83, "HSE06-D3(BJ)": 8.04}, "dipole_e_Å": -0.92}, {"state": "the surface after the step", "is": "a minimum", "lengths_Å": {"Si81–F107": 1.58, "O85–H110": 0.96, "Si81–O85": 2.85}, "stiff_vibrations_per_cm": [3757], "bonded_neighbours_Å": {"Si81": "F101 1.56, F105 1.56, F107 1.58, O78 1.60", "O85": "H110 0.96, Si61 1.61", "F107": "Si81 1.58", "H110": "O85 0.96"}, "bader_charges_e": {"Si81": 3.28, "O85": -1.47, "F107": -0.83, "H110": 0.68}, "gap_eV": {"r²SCAN+rVV10": 6.87, "HSE06-D3(BJ)": 8.07}, "band_edges_from_the_vacuum_eV": {"r²SCAN+rVV10": {"highest_filled": -9.11, "lowest_empty": -2.25}, "HSE06-D3(BJ)": {"highest_filled": -10.07, "lowest_empty": -1.99}}, "dipole_e_Å": -0.96}, {"state": "the leaving gas", "is": "a molecule of HF", "lengths_Å": {"F109–H108": 0.92}, "stiff_vibrations_per_cm": [4054], "bonded_neighbours_Å": {"H108": "F109 0.92", "F109": "H108 0.92"}, "bader_charges_e": {"H108": 0.76, "F109": -0.76}, "homo_lumo_gap_eV": {"r²SCAN+rVV10": 9.72, "HSE06-D3(BJ)": 10.73}}]}, "structures": {"about": "Positions in Å of the reacting groups and the atoms that hold them, with the vacuum along +z. The minima and saddles are r²SCAN+rVV10's. The slab is periodic in its plane, so two bonded atoms may be printed a cell apart.", "the path's start": "O57 5.17 10.83 11.71; Si61 7.46 13.97 11.81; O78 3.89 13.32 12.38; Si81 5.04 13.29 13.50; O85 6.52 13.16 12.84; F101 4.93 14.63 14.29; F105 4.83 12.07 14.46; F107 7.16 13.69 15.66; H108 7.76 13.00 15.52; F109 8.35 11.73 14.43; H110 7.69 11.88 13.78", "the saddle": "O57 5.36 10.80 11.92; Si61 7.49 13.85 11.77; O78 4.33 13.22 12.17; Si81 5.12 12.41 13.40; O85 6.75 12.83 12.81; F101 5.11 13.49 14.58; F105 3.88 11.46 13.80; F107 6.06 11.18 14.47; H108 7.11 11.37 14.59; F109 8.21 11.86 14.36; H110 7.65 12.39 13.57", "the path's end": "O57 5.06 10.68 11.65; Si61 7.57 13.90 11.76; O78 3.84 13.17 12.42; Si81 4.28 13.16 13.96; O85 6.73 12.98 12.77; F101 5.11 14.43 14.35; F105 2.99 13.18 14.85; F107 5.01 11.83 14.42; H108 6.78 11.20 14.97; F109 7.66 11.46 14.83; H110 7.22 12.47 13.44"}, "run_times": ["search for the lowest product with the learned potential PET-MAD and D3(BJ), 3 runs (106 to 110 atoms): 309 to 512 s each on 16 vCPUs (AMD EPYC).", "relaxations with the learned potential PET-MAD and D3(BJ) (106 atoms): 180 s on 8 vCPUs (Intel Xeon).", "search for the step's paths with the learned potential PET-MAD and D3(BJ) (110 atoms): 1,801 s on 16 vCPUs (Intel Xeon).", "starts for a second search with the learned potential PET-MAD and D3(BJ) (110 atoms): 430 s on 8 vCPUs (AMD EPYC).", "searches for saddles and their ends with a learned potential, and not DFT (110 atoms): 49 s on one shared H100.", "single points on a second search's paths with the learned potential PET-MAD and D3(BJ) (110 atoms): 183 s on 4 vCPUs (Intel Xeon).", "first guesses at the step's saddles with the learned potential PET-MAD and D3(BJ) (108 atoms): 596 s on 16 vCPUs (AMD EPYC).", "relaxations with a learned potential, and not DFT (108 atoms): 61 s on one shared H100.", "checks of the proposed structures with the learned potential PET-MAD and D3(BJ) (108 atoms): 20 s on 8 vCPUs (AMD EPYC).", "search for adsorbed complexes with the learned potential PET-MAD and D3(BJ), 2 runs (110 atoms): 424 to 489 s each on 16 vCPUs (AMD EPYC, Intel Xeon).", "single points of a molecule or a capped cluster in HSE06-D3(BJ), ωB97M-V, r²SCAN+rVV10, in a triple-zeta basis, in PySCF, 7 runs (2 to 20 atoms): 8 to 313 s each on 8 vCPUs (AMD EPYC, Intel Xeon).", "CCSD(T) of a molecule or a capped cluster in a triple-zeta basis, with MP2 in a quadruple-zeta one, in PySCF, 5 runs (16 to 20 atoms): 333 to 1,647 s each on 16 vCPUs (AMD EPYC).", "CCSD(T) of a molecule or a capped cluster in a triple-zeta basis, with MP2 in a quadruple-zeta one, in PySCF, 2 runs (2 atoms): 7 to 10 s each on 8 vCPUs (AMD EPYC, Intel Xeon)."]}